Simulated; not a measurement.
{"series": "Knocking F, kicked with any ligands of its own, off bare Si(100), with buckled dimers (p(2×2)), along the normal, after a modification (added F)", "what_changes": "the coverage, and with it the site", "about": "These values are gathered from the members' own records, and the series may have further members that aren't given here. A pair of members is compared in the methods that have both. The methods disagree on it if two put it in opposite orders, each by more than any stated margin, and it's otherwise too close to tell if one is within that margin. Signs are counted likewise. A percentage is null where the mean size is within the margin. Agreement between methods doesn't show that they're right.", "quantities": [{"quantity": "the least kick that takes it off, in eV", "methods_and_checks": ["Molecular dynamics in r²SCAN in VASP, on few k-points, with each threshold found to within 3%. Where surfaces are compared, each has one site, chosen for its few bonds to the host, and beside a foreign atom if any is. It needn't be the easiest site. A group's atoms all get the same velocity, and the threshold for a recoil of just one of them could be quite different. A sample was searched again in other functionals. Three thresholds in r²SCAN were checked against electron-beam damage. A threshold's largest part is the energy to free an atom, which was checked by 24 elements' cohesive energies, without zero-point or spin–orbit terms. In r²SCAN those are a mean of 0.36 eV (6%) off, and the differences between elements 0.51 eV (25%), of which 94% have the right sign. The three thresholds meet the marks that were set beforehand, but those differences miss theirs, of 20%, so a comparison between elemental solids is rough."], "members": [{"member": "2 in the cell, or 1.7 per nm²: F from atom 72, with 1 bond to Si", "r²SCAN": 6.68}, {"member": "4 in the cell, or 3.4 per nm²: F from atom 72, with 1 bond to Si", "r²SCAN": 6.74}, {"member": "6 in the cell, or 5.1 per nm²: F from atom 72, with 1 bond to Si", "r²SCAN": 6.78}, {"member": "8 in the cell, or 6.8 per nm²: F from atom 42, with 1 bond to Si", "r²SCAN": 6.79}, {"member": "10 in the cell, or 8.5 per nm²: F from atom 73, with 1 bond to Si", "r²SCAN": 6.7}, {"member": "12 in the cell, or 10.2 per nm²: F from atom 52, with 1 bond to Si", "r²SCAN": 6.73}, {"member": "16 in the cell, or 13.5 per nm²: F from atom 75, with 1 bond to Si", "r²SCAN": 7.43}, {"member": "20 in the cell, or 16.9 per nm²: F from atom 63, with 1 bond to Si", "note": "F₃Si leaves. Its own record lists doubts.", "r²SCAN": 4.32}]}, {"quantity": "the frozen removal energy, in eV", "methods_and_checks": ["In VASP, on few k-points. The energy to take the kicked atoms far away with every atom frozen, theirs and the slab's, as single points on the r²SCAN structure. The slab and the free atoms are each neutral, and each the lowest that a few starting spins led to. The other methods start from r²SCAN's electronic states, and only rVV10 has long-range dispersion. Nothing relaxes, so it's more than a desorption energy. It can't be measured."], "members": [{"member": "2 in the cell, or 1.7 per nm²: F from atom 72, with 1 bond to Si", "r²SCAN": 5.74, "r²SCAN+rVV10": 5.78, "PBEsol": 6.08, "RPBE": 5.51, "HSE06": 5.64}, {"member": "4 in the cell, or 3.4 per nm²: F from atom 72, with 1 bond to Si", "r²SCAN": 5.75, "r²SCAN+rVV10": 5.78, "PBEsol": 6.11, "RPBE": 5.52, "HSE06": 5.65}, {"member": "6 in the cell, or 5.1 per nm²: F from atom 72, with 1 bond to Si", "r²SCAN": 5.72, "r²SCAN+rVV10": 5.76, "PBEsol": 6.08, "RPBE": 5.5, "HSE06": 5.62}, {"member": "8 in the cell, or 6.8 per nm²: F from atom 42, with 1 bond to Si", "r²SCAN": 5.72, "r²SCAN+rVV10": 5.76, "PBEsol": 6.09, "RPBE": 5.5, "HSE06": 5.61}, {"member": "10 in the cell, or 8.5 per nm²: F from atom 73, with 1 bond to Si", "r²SCAN": 5.74, "r²SCAN+rVV10": 5.79, "PBEsol": 6.08, "RPBE": 5.47, "HSE06": 5.6}, {"member": "12 in the cell, or 10.2 per nm²: F from atom 52, with 1 bond to Si", "r²SCAN": 5.73, "r²SCAN+rVV10": 5.78, "PBEsol": 6.07, "RPBE": 5.46, "HSE06": 5.59}, {"member": "16 in the cell, or 13.5 per nm²: F from atom 75, with 1 bond to Si", "r²SCAN": 5.76, "r²SCAN+rVV10": 5.81, "PBEsol": 6.1, "RPBE": 5.5, "HSE06": 5.63}, {"member": "20 in the cell, or 16.9 per nm²: F from atom 63, with 1 bond to Si", "note": "Its own record lists doubts.", "r²SCAN": 6.69, "r²SCAN+rVV10": 6.75, "PBEsol": 6.92, "RPBE": 6.21, "HSE06": 6.5}], "agreement": {"margin": 0.1, "all methods": {"on_each_member's_sign": {"agree": 8, "disagree": 0}, "on_each_pair's_order": {"agree": 7, "disagree": 0, "too_close_to_tell": 21}}, "r²SCAN+rVV10 against r²SCAN": {"on_each_member's_sign": {"agree": 8, "disagree": 0}, "on_each_pair's_order": {"agree": 7, "disagree": 0, "too_close_to_tell": 21}, "mean_difference": 0.045, "mean_absolute_difference_as_percent_of_the_mean_size": 0.8, "mean_absolute_difference_in_changes_between_members_as_percent_of_their_mean_size": 4.3}, "PBEsol against r²SCAN": {"on_each_member's_sign": {"agree": 8, "disagree": 0}, "on_each_pair's_order": {"agree": 7, "disagree": 0, "too_close_to_tell": 21}, "mean_difference": 0.335, "mean_absolute_difference_as_percent_of_the_mean_size": 5.7, "mean_absolute_difference_in_changes_between_members_as_percent_of_their_mean_size": 16.2}, "RPBE against r²SCAN": {"on_each_member's_sign": {"agree": 8, "disagree": 0}, "on_each_pair's_order": {"agree": 7, "disagree": 0, "too_close_to_tell": 21}, "mean_difference": -0.273, "mean_absolute_difference_as_percent_of_the_mean_size": 4.7, "mean_absolute_difference_in_changes_between_members_as_percent_of_their_mean_size": 31.5}, "HSE06 against r²SCAN": {"on_each_member's_sign": {"agree": 8, "disagree": 0}, "on_each_pair's_order": {"agree": 7, "disagree": 0, "too_close_to_tell": 21}, "mean_difference": -0.126, "mean_absolute_difference_as_percent_of_the_mean_size": 2.2, "mean_absolute_difference_in_changes_between_members_as_percent_of_their_mean_size": 13.8}}}]}